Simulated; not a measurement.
{"formula": "ZrNbIn2", "space_group": "P4/mmm", "property": "plasma frequency and Fermi velocity", "method": {"name": "r²SCAN", "program": "The DFT code and BoltzTraP2 26.3.1", "known_error": "In our tests on 28 metals, its plasma frequencies missed the measured ones by 13% in the median and were mostly too high, most of all in the magnets Fe and FeSn, at 1.7 and 2.6 times the measured."}, "notes": ["BoltzTraP2 interpolated the bands from 231 irreducible k-points. The sums over the Fermi surface are at 300 K, without spin–orbit coupling. The plasma frequency is Drude's, unscreened. All electrons are taken to have one mean free path λ, which isn't calculated. Correlations that make electrons heavier are left out."], "values": {"plasma_frequency_eV": 4.63, "rms_fermi_velocity_1e5_m_per_s": 6.29, "resistivity_times_mean_free_path_1e-16_ohm_m2": 15.3, "lowest_plasma_frequency_eV": 4.27, "highest_plasma_frequency_eV": 4.8, "resistivity_times_mean_free_path_along_best_axis_1e-16_ohm_m2": 15.0, "resistivity_times_mean_free_path_along_worst_axis_1e-16_ohm_m2": 16.0}, "structure": {"cell": {"a": 4.276, "c": 4.508}, "sites": [["Zr", "1a", 0, 0, 0], ["Nb", "1c", 0.5, 0.5, 0], ["In", "2e", 0, 0.5, 0.5]], "relaxed_in": "r²SCAN", "starting_structure": "a calculated one from the Alexandria database"}, "ground_state": {"method": "r²SCAN", "program": "dft", "energy_above_hull_meV_per_atom": 66, "magnetic_order": "none"}, "notes_on_the_results": {"notes": ["The plasma frequency is 4.80 eV in the ab plane and 4.27 along c, with a root mean square of 4.63. On their own k-mesh, these sums have 0.43 states per eV and atom at the Fermi level.", "The resistivity times λ is 15.0 × 10⁻¹⁶ Ω m² in the ab plane and 16.0 along c, with a harmonic mean of 15.3."]}, "run_times": {"this_property": ["r²SCAN single point with band energies, 3 runs (4 atoms, 588 k-points): from 10 s (bands at 100 k-points) to 13 s (bands at 320 k-points) on 4 vCPUs (Intel Xeon), summing to 36 s.", "BoltzTraP2, band interpolation and Boltzmann transport, 2 runs (4 atoms, 5 bands): 6 s (100 irreducible k-points) and 6 s (231 irreducible k-points) on 4 vCPUs (AMD EPYC).", "Together these used 3.2 vCPU-minutes."]}}